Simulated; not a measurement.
{"step": "Ir(hfac)(CO)2* → Ir(hfac)(CO)* + CO*", "covered_by": "Al*, 18 in the cell, or 11.2 a nm²", "abbreviations": {"hfac": "hexafluoroacetylacetonate, C5HO2F6"}, "face": "Ir(111)", "about": "Part of a network of reactions for the thermal atomic layer deposition of Ir on itself. The slab was cut from the crystal at rev-vdW-DF2's lattice (a = 3.859 Å), and is 11.1 Å thick, with its lowest 67% of atoms held. In rev-vdW-DF2's tests of this slab with Cl, CO and an adatom, a finer k-mesh than the energies' moved an energy of adsorption by up to 0.02 eV (1.0%), a wider cell (where the site was the same) by 0.05 eV (2.3%), and more held layers by 0.06 eV (2.9%), where the percentages are of those energies' mean size.", "method": "Plane-wave PAW DFT in our DFT code. rev-vdW-DF2 made the structures and vibrations, from starts that learned potentials proposed, and r²SCAN+rVV10, optB88-vdW and RPBE are single points on those structures. optB88-vdW is close kin to rev-vdW-DF2, so their agreement shows little. RPBE has no dispersion, so it binds large fragments too weakly, to the slab and to each other. A star marks what is adsorbed. Energies are electronic, with no zero-point energy unless they say so. PET-MAD ran with D3 dispersion. The slab is Ir150, with its lowest 100 atoms held, in a cell of 1.61 nm² by 30 Å, with a dipole correction. Its k-mesh is 2×2 shifted for structures and 3×3 shifted for energies, which are extrapolated from a Gaussian smearing of 0.2 eV. Each energy had a search for lower electronic states. rev-vdW-DF2's also tested for a magnet, and the other methods have spin only where it found one. In a bond or a structure the slab's atoms are marked (s) and the layer's (l), and z is from the slab's highest atom under the layer alone. Atoms count as bonded within 1.22 times the sum of their covalent radii plus 0.1 Å, and hollows of different stacking aren't told apart. Wavenumbers are with the slab held still, so by the reduced mass the stretch of a bond to one of its atoms is too low, by up to about half where that atom is much the lighter. The layer is held still too, so the stretch of a heavy atom's bond to one of its light atoms can be several times too low. The layer serves as the surface. Its atoms stay near their places in the lowest arrangement found in which all touch the slab, and none of the slab's moves by over about 1.8 Å. Each energy is taken against that layer alone. Whatever the equation names is added to the whole layer. Whether such a layer would form, or last at a process's temperature, isn't tested here. Each reactant and product is at its lowest found, in a cell of its own with the whole layer.", "the_layer_alone_in_rev-vdW-DF2": {"copies_by_their_bonds": {"Al to 3 Ir": 18}, "contacts_of_bonding_length_between_copies": {"Al–Al": 33}}, "search": "The learned potential PET-MAD began 18 scans and 40 guesses with the bonds half made, and refined the lowest. DFT tried 2 of its lowest paths, and a lower one may exist. Moves between sites are taken to be faster than the step.", "known_errors": ["Against 15 barriers of small molecules on Ru, Rh, Ir and NiAl, derived from measurements (three are those of functionals that match molecular beams, one of them RPBE), the mean absolute error was 0.41 eV (46% of the mean size) in rev-vdW-DF2, 0.50 (55%) in r²SCAN+rVV10, 0.35 (39%) in optB88-vdW and 0.16 (18%) in RPBE. On average rev-vdW-DF2 put the 7 from the gas 0.56 eV (77%) too low, the 5 splittings on the surface 0.29 eV (31%) too low and the 3 recombinations 0.28 eV (22%) too high. In rev-vdW-DF2, 29 differences between them of over 0.2 eV (0.87 on average) were 58% off, and 86% had the right sign. So rev-vdW-DF2 missed our pass mark (0.2 eV and 25%, with differences under 50% off and 85% right in sign). RPBE met it. Trends between faces are barely tested. No measured case had a halogen, a precursor or a large ligand, or was on Mo or a silicide.", "In all 26 whole reactions that were checked against tabulated enthalpies (of metal halides, carbonyls and RuO₄), all four methods put the way from the gaseous precursor to the film too far uphill, by a mean 1.6 to 1.9 eV a molecule (47% to 57% of the mean size). Their spread doesn't show this error, and how it's shared among the steps is unknown.", "That check is of clean faces. Among spectators only two values were checked, water's binding among O on Ru and CO's barrier to burning among O on Rh (with 0.44 of a layer, against the measured 0.5), and the mean absolute error was 0.18 eV (20% of the mean size) in rev-vdW-DF2, 0.33 (37%) in r²SCAN+rVV10, 0.18 (21%) in optB88-vdW and 0.27 (30%) in RPBE. These are too few for a pass.", "A lower arrangement may exist. A fragment that is no step's reactant has seldom had such a start.", "Of 161 random states and tops on covered faces, a search twice as long from another seed found one lower by over 0.1 eV for 29 (18%), by 1.12 eV at most, and only a higher one for 25. It found one for 1 of the 2 that had none.", "In 14 random cases with no spin in the narrower cells, VASP's r²SCAN+rVV10 gave the saddles' heights over their two ends within 0.008 eV of this program's on average (1.0% of their mean size), and 0.04 eV at worst."], "outcome": "The top is a saddle that was converged on DFT's forces, with a negative curvature along its mode. DFT relaxations from its two sides gave the structures before and after it. Those could stop at 0.05 eV/Å, so either may be a shelf and no true minimum.", "top_above_the_reactants_eV": {"covered": {"rev-vdW-DF2": 0.9, "r²SCAN+rVV10": 0.95, "optB88-vdW": 0.87, "RPBE": 1.09, "range": "0.22 eV, 23% of their mean size (0.08 eV without RPBE)"}, "clean": {"rev-vdW-DF2": 0.32, "r²SCAN+rVV10": 0.28, "optB88-vdW": 0.3, "RPBE": 0.22}}, "top_above_the_free_molecule_eV": {"covered": {"rev-vdW-DF2": -4.84, "r²SCAN+rVV10": -5.54, "optB88-vdW": -5.09, "RPBE": -2.57, "range": "2.97 eV, 66% of their mean size (0.70 eV without RPBE)", "signs": "agree"}, "clean": {"rev-vdW-DF2": -2.53, "r²SCAN+rVV10": -3.34, "optB88-vdW": -2.54, "RPBE": 0.15}}, "rise_of_the_top_from_the_clean_face_eV": {"rev-vdW-DF2": -2.31, "r²SCAN+rVV10": -2.21, "optB88-vdW": -2.55, "RPBE": -2.72, "range": "0.51 eV, 21% of their mean size (0.34 eV without RPBE)", "signs": "agree"}, "rates": {"about": "By transition-state theory, at kT/h over the highest in free energy of the top and the two sides, with no tunnelling, diffusion or count of equivalent paths. Where two fragments meet, a constant is per site, and is to be multiplied by both coverages. The adsorbate's atoms vibrate harmonically on a rigid slab, with imaginary modes and those under 50 cm⁻¹ raised to that, which understates the entropy of what is loosely bound. They leave out the layer's own vibrations and the entropy of its arrangements. The products apart have no energy here, so no rise to them is counted.", "°C": [200, 300, 400], "forward": {"rev-vdW-DF2_zero_point_change_to_the_top_eV": -0.03, "rev-vdW-DF2_prefactor_over_the_top_at_300_°C_per_s": "2.3e+12", "log10_rate_constant_per_s": {"rev-vdW-DF2": [3.1, 4.8, 5.9], "r²SCAN+rVV10": [2.6, 4.3, 5.5], "optB88-vdW": [3.5, 5.1, 6.2], "RPBE": [1.1, 3.1, 4.5], "range": [2.4, 2.0, 1.7], "range_without_RPBE": [0.9, 0.8, 0.7]}}, "from_the_gas": {"about": "Of an ideal gas that is trapped at every collision, and then either leaves or takes this step, on 15 sites a nm².", "collisions_per_site_and_s_at_10_Pa": [3800.0, 3400.0, 3200.0], "log10_chance_per_collision": {"rev-vdW-DF2": [0.0, 0.0, 0.0], "r²SCAN+rVV10": [0.0, 0.0, 0.0], "optB88-vdW": [0.0, 0.0, 0.0], "RPBE": [0.0, 0.0, 0.0], "range": [0.0, 0.0, 0.0], "range_without_RPBE": [0.0, 0.0, 0.0]}}}, "in_rev-vdW-DF2": {"apart": {"Ir(hfac)(CO)2*": "Ir to 4 Al; O to 2 Al (×2)"}, "along_the_path": {"before": {"eV_against_the_top_on_the_structures_mesh": -0.88, "parting_Ir1–C2_Å": 1.91, "bonded": "Ir to 4 Al; O to 2 Al (×2)"}, "top": {"eV_against_the_top_on_the_structures_mesh": 0.0, "parting_Ir1–C2_Å": 2.55, "bonded": "Ir to 4 Al; C to 1 Al (×2); O to 2 Al (×2)"}, "after": {"eV_against_the_top_on_the_structures_mesh": -0.35, "parting_Ir1–C2_Å": 3.46, "bonded": "Ir to 4 Al; C to 2 Al; O to 2 Al (×2); C to 1 Al"}}, "at_the_top": {"bonds_to_the_slab_Å": {"Ir1–Al(l)": [2.49, 2.54, 2.59, 2.63], "C2–Al(l)": [1.99], "O6–Al(l)": [1.9, 1.92], "C10–Al(l)": [2.54], "O11–Al(l)": [1.86, 1.86]}, "own_bonds_Å": {"C2–O3": 1.17, "Ir1–C4": 1.86, "C4–O5": 1.16, "O6–C7": 1.39, "C7–C8": 1.34, "Ir1–C10": 2.28, "C8–C10": 1.47, "C10–O11": 1.47, "C10–C12": 1.54, "C12–F13": 1.36, "C12–F14": 1.36, "C12–F15": 1.35, "C7–C16": 1.5, "C16–F17": 1.39, "C16–F18": 1.35, "C16–F19": 1.34}, "bader_charge_e": -4.5, "bader_charges_e": {"Ir1": -1.32, "C2": 0.41, "O3": -1.08, "C4": 0.93, "O5": -1.1, "O6": -1.45, "C7": 0.47, "C8": 0.01, "C10": 0.28, "O11": -1.42, "C12": 1.73, "F13": -0.62, "F14": -0.65, "F15": -0.63, "C16": 1.72, "F17": -0.66, "F18": -0.61, "F19": -0.62}, "work_function_eV": {"the_layer_alone": 4.57, "with_it": 4.94}, "wavenumbers_cm-1": "137i 27 49 51 55 62 73 74 79 95 107 110 116 137 151 170 217 245 253 272 278 299 346 357 363 411 431 448 469 477 485 497 508 526 569 593 622 626 679 727 767 825 858 920 972 1036 1059 1095 1111 1140 1175 1257 1303 1636 1832 1989 3101", "structure_Å": "Ir1 0.00 0.00 3.25; C2 -1.56 1.92 3.88; O3 -1.85 2.05 5.01; C4 -0.54 -0.97 4.75; O5 -0.90 -1.59 5.66; O6 2.45 3.85 3.21; C7 1.79 3.53 4.39; C8 1.48 2.29 4.80; H9 0.95 2.21 5.75; C10 1.83 1.01 4.17; O11 2.87 1.15 3.14; C12 2.50 0.11 5.23; F13 3.64 0.67 5.70; F14 2.86 -1.10 4.71; F15 1.69 -0.11 6.29; C16 1.54 4.74 5.24; F17 1.22 5.84 4.45; F18 2.65 5.11 5.93; F19 0.55 4.58 6.12; Al(l) 0.34 -2.09 1.94; Al(l) -0.94 2.12 2.00; Al(l) 2.20 -0.07 1.90; Al(l) -2.10 -0.55 1.94; Al(l) 1.76 5.05 1.92; Al(l) 3.12 2.56 1.96"}}, "notes": ["Ir(hfac)(CO)2* is bound differently on the clean face (Ir to 3 Ir; C to 1 Ir (×4)), so the two faces' values are of unlike states.", "The two faces' tops are bound in unlike ways, so their difference includes a change of path."], "doubts": ["Some of these results are doubtful; see the notes after them."], "notes_on_the_results": {"doubts": ["Ir(hfac)(CO)2* moves an atom of the slab or the layer by 1.15 Å, so it doesn't simply lie on the face as that was cut.", "On PET-MAD 33 of 112 starts of Ir(hfac)(CO)2* broke up, so it may split as it lands. Its state is only the lowest that stayed whole.", "The top moves an atom of the slab or the layer by 1.27 Å, so it doesn't simply lie on the face as that was cut."]}, "run_times": ["a search for a fragment's layers with the learned potential PET-MAD (181 atoms): 2,520 s on 16 vCPUs (AMD EPYC).", "anneals by molecular dynamics, and relaxations with a learned potential, and not DFT (168 atoms): 87 s on one shared H100.", "relaxations with a learned potential, and not DFT (168 atoms): 2 s on one shared H100.", "rev-vdW-DF2 relaxation of a slab in our DFT code, 5 runs (168 atoms): 169 to 544 s each on 16 vCPUs (AMD EPYC, Intel Xeon).", "a run of our DFT code that needed more memory, 3 runs (168 to 187 atoms): 256 to 335 s each on 16 vCPUs (AMD EPYC, Intel Xeon).", "rev-vdW-DF2 single point on a slab in our DFT code, with a search for lower electronic states, 3 runs (168 to 187 atoms): 839 to 1,448 s each on 32 vCPUs (AMD EPYC, Intel Xeon).", "a search for a fragment's poses with the learned potential PET-MAD (187 atoms): 6,046 s on 16 vCPUs (Intel Xeon).", "a search for a step's saddles with the learned potential PET-MAD (187 atoms): 1,689 s on 16 vCPUs (AMD EPYC).", "rev-vdW-DF2 search for a saddle and its ends in our DFT code, with the learned potential PET-MAD choosing the steps (187 atoms): 2,254 s on 16 vCPUs (AMD EPYC).", "r²SCAN+rVV10 single point on a slab in our DFT code, with a search for lower electronic states, 2 runs (168 to 187 atoms): 784 to 1,509 s each on 16 vCPUs (AMD EPYC, Intel Xeon).", "optB88-vdW single point on a slab in our DFT code, with a search for lower electronic states, 2 runs (168 to 187 atoms): 177 to 274 s each on 16 vCPUs (AMD EPYC).", "RPBE single point on a slab in our DFT code, with a search for lower electronic states, 2 runs (168 to 187 atoms): 228 to 310 s each on 16 vCPUs (AMD EPYC, Intel Xeon).", "rev-vdW-DF2 single point on a slab in our DFT code, with a search for lower electronic states (168 atoms): 373 s on 16 vCPUs (Intel Xeon).", "rev-vdW-DF2 force constants of an adsorbate by finite differences in our DFT code, 4 runs (187 atoms): 1,377 to 3,370 s each on 16 vCPUs (AMD EPYC, Intel Xeon)."]}